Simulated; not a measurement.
{"formula": "Sr2AgZrSe5", "space_group": "Cmc2_1", "property": "electric field gradients and quadrupole couplings", "method": {"name": "r²SCAN+rVV10", "program": "dft", "known_error": "In our tests on 74 crystals, 83 quadrupole couplings of various elements lay typically 10% from the measured ones, and within 25% four times in five, though small ones can be far off."}, "notes": ["The gradients are for atoms at rest. Vzz is the tensor's principal value of largest size. A coupling is the size of eQVzz/h, for the isotope's tabulated quadrupole moment Q (Stone, IAEA, INDC(NDS)-0833, 2021). A site's number counts its element's sites in the structure's order."], "caution": "Some of these results are doubtful; see the notes after them.", "values": {"sites": {"Ag": {"Vzz_1e21_V_per_m2": -4.1, "asymmetry": 0.09}, "Sr1": {"Vzz_1e21_V_per_m2": 3.06, "asymmetry": 0.2, "Vzz_axis": "at 75° to its shortest bond (to Se)", "isotope": "87Sr", "quadrupole_coupling_size_MHz": 22.6, "highest_NQR_line_MHz": 3.75}, "Sr2": {"Vzz_1e21_V_per_m2": -3.74, "asymmetry": 0.91, "Vzz_axis": "at 41° to its shortest bond (to Se)", "isotope": "87Sr", "quadrupole_coupling_size_MHz": 27.6, "highest_NQR_line_MHz": 4.27}, "Zr": {"Vzz_1e21_V_per_m2": -4.01, "asymmetry": 0.21, "isotope": "91Zr", "quadrupole_coupling_size_MHz": 17.1, "highest_NQR_line_MHz": 5.07}, "Se1": {"Vzz_1e21_V_per_m2": 18.3, "asymmetry": 0.51}, "Se2": {"Vzz_1e21_V_per_m2": -2.86, "asymmetry": 0.63}, "Se3": {"Vzz_1e21_V_per_m2": -3.87, "asymmetry": 0.03}, "Se4": {"Vzz_1e21_V_per_m2": -9.64, "asymmetry": 0.39}, "Se5": {"Vzz_1e21_V_per_m2": -18.7, "asymmetry": 0.18}}}, "structure": {"cell": {"a": 4.018, "b": 18.007, "c": 12.721}, "sites": [["Ag", "4a", 0, 0.0542, 0], ["Sr", "4a", 0, 0.3742, 0.1186], ["Sr", "4a", 0, 0.3851, 0.7531], ["Zr", "4a", 0, 0.2985, 0.4229], ["Se", "4a", 0, 0.0049, 0.6795], ["Se", "4a", 0, 0.1505, 0.4326], ["Se", "4a", 0, 0.1981, 0.0715], ["Se", "4a", 0, 0.2101, 0.7787], ["Se", "4a", 0, 0.4492, 0.3806]], "relaxed_in": "r²SCAN+rVV10", "starting_structure": "a calculated one from the Alexandria database"}, "ground_state": {"method": "r²SCAN+rVV10", "program": "dft", "energy_above_hull_meV_per_atom": 83, "magnetic_order": "none"}, "notes_on_the_results": {"notes": ["At Ag, Zr, Se1, Se2, Se3, Se4 and Se5, a coarser mesh of k-points may change the gradient by up to a quarter, or by 0.04 × 10²¹ V/m² where it is small.", "Where the asymmetry is near 1, Vzz's sign and axis say little."]}, "run_times": {"this_property": ["r²SCAN+rVV10 single point with electric field gradients, 2 runs (18 atoms): 39 s (192 k-points) and 1.7 min (432 k-points) on 16 vCPUs (Intel Xeon)."]}}